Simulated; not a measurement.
{"subject": "Diffusion of F in place of N, with one N vacancy, along the (11-22) twin boundary of TaN (WC type)", "series": ["Vacancies, alone or with a guest, diffusing along the (11-22) twin boundary of TaN (WC type), in which the moving element changes", "Diffusion of F in place of N, with one N vacancy, along grain boundaries of TaN (WC type), in which the boundary changes"], "method": "Plane-wave PAW r²SCAN, at a cutoff of 570 eV, with no spin–orbit coupling, zero-point energy, tunnelling or entropy. The periodic cell has 208 sites and one defect, 9.7 Å from its images. Its size is fixed, as are the atoms at its second boundary, 14.3 Å away. The perfect crystal's cell has 128 sites, and meshes that are about as dense. The perfect crystal's lowest form was also relaxed in r²SCAN in a cell of 432 sites. That changes its lowest energy by -0.13 eV in r²SCAN, and the segregation energies count from there. PBEsol and RPBE take r²SCAN's change. The perfect crystal's barriers are still the smaller cell's. A learned potential proposed the defect's forms and the hops between them, some of several atoms at once, within about 4.5 Å of the boundary. An optimiser of ours then relaxed on r²SCAN's forces the forms that might be lowest, and the forms and saddles of the lowest routes, aiming at 0.03 eV/Å, on 4 k-points and with a Gaussian smearing of 0.25 eV. Those runs had no spin. Hops in which atoms pass from site to site in a ring round the cell were left out. Each relaxed hop was traced from end to end, in steps that move no atom by more than about 1 Å, so a short one may have no points but its ends and its top. No frequencies were calculated. Each energy is a single point on 24 k-points, with a search for lower electronic states, extrapolated from a smearing of 0.15 eV. There the program solves a few k-points and interpolates to the rest, and the search's trials take a coarser mesh. The other methods are such single points on r²SCAN's deciding structures, on 24 k-points, scaled to their own volume of TaN: PBEsol (510 eV, lengths × 0.9954) and RPBE (510 eV, lengths × 1.0098). Lengths, charges and moments are r²SCAN's. A route is a chain of hops that carries F on without end, at least partly along the named direction, and its migration barrier is its highest point over that defect's lowest form. A guest and its vacancy or extra atom travel together, within about half the cell's width, so routes on which they part are left out. Of the host's atoms only N was sent from site to site, so forms and routes with antisites weren't sought, though any that turned up count. They could raise or lower the barrier. Each migration barrier counts from the lowest state in its own cell, so where the boundary binds the mover it can have a higher one than the crystal and still carry more.", "known_errors": "In random cases without a gap, a second search, twice as hard and on another potential, changed the easiest direction's value by 0.03 eV on average (2% of the mean value), and by over 0.1 eV in 4 of 32, and the other direction's by 0.02 eV on average (1% of the mean value), and by over 0.1 eV in 3 of 32. In tests, mostly of metals' grain boundaries, a new search in a cell of about twice the area changed the easiest direction's value by 0.15 eV on average (8% of the mean value), and by over 0.1 eV in 7 of 12, and the other direction's by 0.13 eV on average (6% of the mean value), and by over 0.1 eV in 3 of 11. One ordered boundary or interface at 0 K isn't a real one, which is more disordered and has many routes. ", "lab_check": "Too few measurements could be compared to pass or fail our migration barriers in conducting compounds. The mean error of r²SCAN was 1.56 eV for 3 loosely measured activation energies of guests in films of TiN (205% of their size, with all of ours too high). Such measurements disagree widely, and a film may have open gaps between its grains.", "clean_boundary": {"method": "r²SCAN", "crystal": "WC type", "disorientation_deg": 103.69, "energy_J_m2": 2.874, "excess_volume_A": 0.91, "work_of_separation_J_m2": 3.83, "roomiest_hole_radius_A": 2.39, "roomiest_hole_radius_in_the_bulk_A": 1.84, "repeat_in_coincidence_cells": 1, "found_by": "A search of 1,150 trials on interatomic potentials, ranked by the learned PET-MAD, varied the grains' slide, the boundary's number of atoms and its repeat, at the crystal's composition. r²SCAN relaxed the lowest candidates, and this is the lowest of those that ended soundly, or the simplest that ties with it."}, "in_the_perfect_crystal": [{"defect": "F in place of N, with one N vacancy", "searched": {"PET-MAD": {"starts": 41, "forms": 13, "paths": 153}, "r²SCAN": {"forms": 9, "paths": 5}}, "forms": [{"form": "A", "F": {"neighbours_A": {"Ta": [2.22, 2.25, 2.26, 2.3, 2.35, 2.5]}, "next_atom_beyond_those_A": 2.81, "Voronoi_volume_A3": 11.6, "from_the_nearest_N_site_A": 0.12, "Bader_charge_e": -0.84}, "emptiest_N_site_before_it_was_emptied": {"neighbours_A": {"Ta": [2.23, 2.23, 2.23, 2.23, 2.23, 2.23]}, "next_atom_beyond_those_A": 2.88, "Voronoi_volume_A3": 10.8}, "nearest_atom_to_that_site_now_A": 2.07, "F_to_that_A": 4.19, "over_the_lowest_form_eV": {"r²SCAN": 0.0}}, {"form": "B", "F": {"neighbours_A": {"Ta": [2.29, 2.3, 2.3, 2.31, 2.31, 2.32], "N": [2.88, 2.9, 2.9, 2.9, 2.91, 2.91, 2.92, 2.92]}, "next_atom_beyond_those_A": 3.67, "Voronoi_volume_A3": 11.5, "from_the_nearest_N_site_A": 0.01, "Bader_charge_e": -0.83, "moment_muB": 0.0}, "emptiest_N_site_before_it_was_emptied": {"neighbours_A": {"Ta": [2.23, 2.23, 2.23, 2.23, 2.23, 2.23]}, "next_atom_beyond_those_A": 2.88, "Voronoi_volume_A3": 10.8}, "nearest_atom_to_that_site_now_A": 2.23, "F_to_that_A": 5.85, "over_the_lowest_form_eV": {"r²SCAN": 0.28}}, {"form": "C", "F": {"neighbours_A": {"Ta": [1.91, 1.92, 2.04], "N": [2.21, 2.21]}, "next_atom_beyond_those_A": 2.48, "Voronoi_volume_A3": 10.5, "from_the_nearest_N_site_A": 1.78, "Bader_charge_e": -0.8}, "emptiest_N_site_before_it_was_emptied": {"neighbours_A": {"Ta": [2.23, 2.23, 2.23, 2.23, 2.23, 2.23]}, "next_atom_beyond_those_A": 2.88, "Voronoi_volume_A3": 10.8}, "nearest_atom_to_that_site_now_A": 2.19, "F_to_that_A": 2.63, "over_the_lowest_form_eV": {"r²SCAN": 2.01}}], "main_hops": [{"hop": 1, "between_forms": ["C", "A"], "atoms_that_move_A": [["F", 2.68]], "F_at_the_top": {"neighbours_A": {"Ta": [1.98, 1.98]}, "next_atom_beyond_those_A": 2.24, "Voronoi_volume_A3": 11.0, "Bader_charge_e": -0.84}, "top_over_its_two_ends_eV": {"r²SCAN": [0.28, 2.29]}, "top_over_the_lowest_form_eV": {"r²SCAN": 2.29}}, {"hop": 2, "between_forms": ["A", "A"], "atoms_that_move_A": [["N", 2.97]], "N_at_the_top": {"neighbours_A": {"Ta": [1.97, 2.07, 2.14, 2.28, 2.31, 2.59], "N": [2.27]}, "next_atom_beyond_those_A": 3.02, "Voronoi_volume_A3": 10.8, "Bader_charge_e": -1.72}, "top_over_its_two_ends_eV": {"r²SCAN": [3.86, 3.86]}, "top_over_the_lowest_form_eV": {"r²SCAN": 3.86}}, {"hop": 3, "between_forms": ["B", "A"], "atoms_that_move_A": [["N", 2.94]], "N_at_the_top": {"neighbours_A": {"Ta": [2.02, 2.08, 2.18, 2.19, 2.25, 2.58], "N": [2.25]}, "next_atom_beyond_those_A": 3.08, "Voronoi_volume_A3": 10.8, "Bader_charge_e": -1.71}, "top_over_its_two_ends_eV": {"r²SCAN": [3.63, 3.91]}, "top_over_the_lowest_form_eV": {"r²SCAN": 3.91}}], "lowest_route_in_any_direction": {"hops_in_a_repeat": 7, "repeat_A": 2.94, "highest_hop": 3, "migration_barrier_eV": {"r²SCAN": 3.91, "PBEsol": 3.53, "RPBE": 3.42}}}], "at_the_boundary": [{"defect": "F in place of N, with one N vacancy", "searched": {"PET-MAD": {"starts": 114, "forms": 213, "paths": 671}, "r²SCAN": {"forms": 45, "paths": 32, "further_tops_looked_at": 23}}, "forms": [{"form": "A", "F": {"height_A": 0.08, "neighbours_A": {"Ta": [2.11, 2.24, 2.44]}, "next_atom_beyond_those_A": 2.7, "Voronoi_volume_A3": 17.3, "from_the_nearest_N_site_A": 2.18, "Bader_charge_e": -0.84, "moment_muB": 0.0}, "emptiest_N_site_before_it_was_emptied": {"height_A": 1.04, "neighbours_A": {"Ta": [2.05, 2.15, 2.16, 2.16, 2.37]}, "next_atom_beyond_those_A": 2.73, "Voronoi_volume_A3": 12.5}, "nearest_atom_to_that_site_now_A": 1.98, "F_to_that_A": 2.35, "over_the_lowest_form_eV": {"r²SCAN": 0.0}}, {"form": "B", "F": {"height_A": 0.14, "neighbours_A": {"Ta": [2.05, 2.09]}, "next_atom_beyond_those_A": 2.42, "Voronoi_volume_A3": 15.5, "from_the_nearest_N_site_A": 2.38, "Bader_charge_e": -0.81, "moment_muB": 0.0}, "emptiest_N_site_before_it_was_emptied": {"height_A": 1.04, "neighbours_A": {"Ta": [2.05, 2.15, 2.16, 2.16, 2.37]}, "next_atom_beyond_those_A": 2.73, "Voronoi_volume_A3": 12.5}, "nearest_atom_to_that_site_now_A": 1.97, "F_to_that_A": 4.7, "over_the_lowest_form_eV": {"r²SCAN": 0.41}}, {"form": "C", "F": {"height_A": 0.02, "neighbours_A": {"Ta": [2.07, 2.21, 2.28], "N": [2.39, 2.49]}, "next_atom_beyond_those_A": 2.95, "Voronoi_volume_A3": 15.3, "from_the_nearest_N_site_A": 2.33, "Bader_charge_e": -0.82}, "emptiest_N_site_before_it_was_emptied": {"height_A": 1.04, "neighbours_A": {"Ta": [2.05, 2.15, 2.16, 2.16, 2.37]}, "next_atom_beyond_those_A": 2.73, "Voronoi_volume_A3": 12.5}, "nearest_atom_to_that_site_now_A": 1.93, "F_to_that_A": 3.32, "over_the_lowest_form_eV": {"r²SCAN": 0.5}}, {"form": "D", "F": {"height_A": 0.12, "neighbours_A": {"Ta": [2.07, 2.11]}, "next_atom_beyond_those_A": 2.41, "Voronoi_volume_A3": 15.5, "from_the_nearest_N_site_A": 2.37, "Bader_charge_e": -0.81, "moment_muB": 0.0}, "emptiest_N_site_before_it_was_emptied": {"height_A": 1.04, "neighbours_A": {"Ta": [2.05, 2.15, 2.16, 2.16, 2.37]}, "next_atom_beyond_those_A": 2.73, "Voronoi_volume_A3": 12.5}, "nearest_atom_to_that_site_now_A": 1.89, "F_to_that_A": 3.91, "over_the_lowest_form_eV": {"r²SCAN": 0.53}}, {"form": "E", "F": {"height_A": 0.19, "neighbours_A": {"Ta": [2.04, 2.17]}, "next_atom_beyond_those_A": 2.45, "Voronoi_volume_A3": 14.8, "from_the_nearest_N_site_A": 2.43, "Bader_charge_e": -0.81}, "emptiest_N_site_before_it_was_emptied": {"height_A": 1.04, "neighbours_A": {"Ta": [2.05, 2.15, 2.16, 2.16, 2.37]}, "next_atom_beyond_those_A": 2.73, "Voronoi_volume_A3": 12.5}, "nearest_atom_to_that_site_now_A": 2.03, "F_to_that_A": 2.82, "over_the_lowest_form_eV": {"r²SCAN": 0.82}}, {"form": "F", "F": {"height_A": 0.16, "neighbours_A": {"Ta": [2.05, 2.07]}, "next_atom_beyond_those_A": 2.42, "Voronoi_volume_A3": 15.1, "from_the_nearest_N_site_A": 2.39, "Bader_charge_e": -0.81, "moment_muB": 0.01}, "emptiest_N_site_before_it_was_emptied": {"height_A": 1.04, "neighbours_A": {"Ta": [2.05, 2.15, 2.16, 2.16, 2.37]}, "next_atom_beyond_those_A": 2.73, "Voronoi_volume_A3": 12.5}, "nearest_atom_to_that_site_now_A": 1.97, "F_to_that_A": 2.45, "host_atoms_well_off_their_sites": 1, "over_the_lowest_form_eV": {"r²SCAN": 0.95}}, {"form": "G", "F": {"height_A": 0.08, "neighbours_A": {"Ta": [2.06, 2.13]}, "next_atom_beyond_those_A": 2.4, "Voronoi_volume_A3": 15.3, "from_the_nearest_N_site_A": 2.34, "Bader_charge_e": -0.81}, "emptiest_N_site_before_it_was_emptied": {"height_A": 1.04, "neighbours_A": {"Ta": [2.05, 2.15, 2.16, 2.16, 2.37]}, "next_atom_beyond_those_A": 2.73, "Voronoi_volume_A3": 12.5}, "nearest_atom_to_that_site_now_A": 1.94, "F_to_that_A": 4.76, "host_atoms_well_off_their_sites": 1, "over_the_lowest_form_eV": {"r²SCAN": 1.31}}, {"form": "H", "F": {"height_A": 0.12, "neighbours_A": {"Ta": [2.14, 2.26, 2.33], "N": [2.56, 2.67]}, "next_atom_beyond_those_A": 2.93, "Voronoi_volume_A3": 15.1, "from_the_nearest_N_site_A": 2.24, "Bader_charge_e": -0.84, "moment_muB": 0.0}, "emptiest_N_site_before_it_was_emptied": {"height_A": 1.04, "neighbours_A": {"Ta": [2.05, 2.15, 2.16, 2.16, 2.37]}, "next_atom_beyond_those_A": 2.73, "Voronoi_volume_A3": 12.5}, "nearest_atom_to_that_site_now_A": 2.09, "F_to_that_A": 2.65, "host_atoms_well_off_their_sites": 1, "over_the_lowest_form_eV": {"r²SCAN": 1.79}}], "main_hops": [{"hop": 1, "between_forms": ["C", "E"], "atoms_that_move_A": [["N", 3.02], ["F", 1.2]], "F_at_the_top": {"height_A": 0.02, "neighbours_A": {"Ta": [2.1, 2.21, 2.3], "N": [2.39, 2.49, 2.69]}, "next_atom_beyond_those_A": 2.92, "Voronoi_volume_A3": 13.9, "Bader_charge_e": -0.81}, "top_over_its_two_ends_eV": {"r²SCAN": [1.84, 1.53]}, "top_over_the_lowest_form_eV": {"r²SCAN": 2.34}}, {"hop": 2, "between_forms": ["F", "E"], "atoms_that_move_A": [["N", 2.11], ["F", 1.75]], "F_at_the_top": {"height_A": 0.09, "neighbours_A": {"Ta": [2.07, 2.11]}, "next_atom_beyond_those_A": 2.4, "Voronoi_volume_A3": 15.1, "Bader_charge_e": -0.81, "moment_muB": 0.0}, "top_over_its_two_ends_eV": {"r²SCAN": [1.75, 1.89]}, "top_over_the_lowest_form_eV": {"r²SCAN": 2.7}}, {"hop": 3, "between_forms": ["one that isn't listed", "one that isn't listed"], "atoms_that_move_A": [["N", 2.1]], "N_at_the_top": {"height_A": 1.41, "neighbours_A": {"Ta": [1.97, 2.0, 2.16]}, "next_atom_beyond_those_A": 2.67, "Voronoi_volume_A3": 15.4, "Bader_charge_e": -1.61, "moment_muB": -0.0}, "top_over_the_lowest_form_eV": {"r²SCAN": 2.73}}, {"hop": 4, "between_forms": ["one that isn't listed", "one that isn't listed"], "atoms_that_move_A": [["N", 2.13]], "N_at_the_top": {"height_A": 1.01, "neighbours_A": {"Ta": [1.9, 2.09]}, "next_atom_beyond_those_A": 2.79, "Voronoi_volume_A3": 16.2, "Bader_charge_e": -1.47, "moment_muB": 0.0}, "top_over_the_lowest_form_eV": {"r²SCAN": 2.77}}, {"hop": 5, "between_forms": ["one that isn't listed", "one that isn't listed"], "atoms_that_move_A": [["N", 2.11], ["Ta", 0.82]], "N_at_the_top": {"height_A": 0.98, "neighbours_A": {"Ta": [2.13, 2.15]}, "next_atom_beyond_those_A": 2.4, "Voronoi_volume_A3": 15.3, "Bader_charge_e": -1.53}, "top_over_the_lowest_form_eV": {"r²SCAN": 2.79}}, {"hop": 6, "between_forms": ["G", "B"], "atoms_that_move_A": [["N", 2.21]], "N_at_the_top": {"height_A": 1.03, "neighbours_A": {"Ta": [1.97, 2.08]}, "next_atom_beyond_those_A": 2.64, "Voronoi_volume_A3": 15.9, "Bader_charge_e": -1.53}, "top_over_its_two_ends_eV": {"r²SCAN": [1.5, 2.4]}, "top_over_the_lowest_form_eV": {"r²SCAN": 2.81}}, {"hop": 7, "between_forms": ["H", "D"], "atoms_that_move_A": [["N", 2.01], ["F", 0.92]], "F_at_the_top": {"height_A": 0.08, "neighbours_A": {"Ta": [2.12, 2.18, 2.32], "N": [2.44, 2.55]}, "next_atom_beyond_those_A": 2.99, "Voronoi_volume_A3": 15.2, "Bader_charge_e": -0.82, "moment_muB": 0.01}, "top_over_its_two_ends_eV": {"r²SCAN": [1.05, 2.3]}, "top_over_the_lowest_form_eV": {"r²SCAN": 2.84}}], "lowest_route_along_[1-100]": {"hops_in_a_repeat": 15, "repeat_A": {"[1-100]": 5.09, "[11-2-3]": 0.0}, "highest_hop": 7, "migration_barrier_eV": {"r²SCAN": 2.84, "PBEsol": 2.76, "RPBE": 2.56}}, "lowest_route_along_[11-2-3]": {"hops_in_a_repeat": 46, "repeat_A": {"[1-100]": 0.0, "[11-2-3]": 4.12}, "highest_hop": 7, "migration_barrier_eV": {"r²SCAN": 2.84, "PBEsol": 2.62, "RPBE": 2.53}}}], "result": {"in the perfect crystal": {"migration_barrier_eV": {"r²SCAN": 3.91, "PBEsol": 3.53, "RPBE": 3.42}}, "along [1-100]": {"migration_barrier_eV": {"r²SCAN": 2.84, "PBEsol": 2.76, "RPBE": 2.56}}, "along [11-2-3]": {"migration_barrier_eV": {"r²SCAN": 2.84, "PBEsol": 2.62, "RPBE": 2.53}}, "segregation_energy_eV_negative_if_bound": {"r²SCAN": -4.72, "PBEsol": -4.56, "RPBE": -4.45}, "easiest_top_over_the_lowest_state_in_the_perfect_crystal_eV": {"r²SCAN": -1.89, "PBEsol": -1.94, "RPBE": -1.92}, "with_the_segregation_energy_counted": {"about": "That difference plus the segregation energy is the change in the activation energy of the flux that this defect carries, while it's dilute and in equilibrium with the perfect crystal. A strongly bound one soon fills its sites, and then gains less. Another defect may carry more.", "easiest_direction_less_the_perfect_crystal_eV": {"r²SCAN": -5.8, "PBEsol": -5.47, "RPBE": -5.34}, "agreement": "The methods agree on the sign. In r²SCAN, PBEsol and RPBE that flux has a lower activation energy along the boundary. They span 0.46 eV, or 8% of the largest."}, "log10_rates": {"about": "The common logarithm of (kT/h) exp(−E/kT), per second, with that migration barrier as E. The prefactor is assumed, and entropies and correlation are left out, so it may be off by a few powers of ten. It's for a defect that is already there.", "at_100_C": {"easiest direction": {"r²SCAN": -25.5, "PBEsol": -22.5, "RPBE": -21.3, "spread": 4.2}, "perfect crystal": {"r²SCAN": -39.9, "PBEsol": -34.8, "RPBE": -33.3, "spread": 6.6}}, "at_400_C": {"easiest direction": {"r²SCAN": -8.1, "PBEsol": -6.5, "RPBE": -5.8, "spread": 2.3}, "perfect crystal": {"r²SCAN": -16.1, "PBEsol": -13.3, "RPBE": -12.5, "spread": 3.6}}}}, "structures": {"of": "F in place of N, with one N vacancy, at the boundary, relaxed in r²SCAN", "cell_A": [[5.0862, 8.2328, 0.0], [-5.0862, 8.2328, 0.0], [0.0, 0.0, 28.5734]], "boundary_at_z_A": 14.29, "symbols": "Ta Ta Ta Ta Ta Ta Ta Ta Ta Ta Ta Ta Ta Ta Ta Ta N N N N N N N N Ta Ta Ta Ta Ta Ta Ta Ta Ta Ta Ta Ta Ta Ta Ta Ta Ta Ta Ta Ta Ta Ta Ta Ta Ta Ta Ta Ta Ta Ta Ta Ta Ta Ta Ta Ta Ta Ta Ta Ta Ta Ta Ta Ta Ta Ta Ta Ta Ta Ta Ta Ta Ta Ta Ta Ta Ta Ta Ta Ta Ta Ta Ta Ta Ta Ta Ta Ta Ta Ta Ta Ta Ta Ta Ta Ta Ta Ta Ta Ta Ta Ta Ta Ta Ta Ta Ta Ta N N N N N N N N N N N N N N N N N N N N N N N N N N N N N N N N N N N N N N N N N N N N N N N N N N N N N N N N N N N N N N N N N N N N N N N N N N N N N N N N N N N N N N N N N N N N N N F", "lowest_form_A": [[1.9, 0.88, 0.98], [4.6, 1.99, 1.97], [0.49, 4.05, 26.61], [3.19, 2.94, 27.6], [1.9, 5.0, 0.98], [4.6, 6.11, 1.97], [0.49, 8.16, 26.61], [3.19, 7.05, 27.6], [1.9, 9.11, 0.98], [4.6, 10.22, 1.97], [0.49, 12.28, 26.61], [3.19, 11.17, 27.6], [1.9, 13.23, 0.98], [4.6, 14.34, 1.97], [0.49, 16.4, 26.61], [3.19, 15.29, 27.6], [2.83, 2.82, 1.04], [2.25, 0.76, 27.53], [2.83, 6.94, 1.04], [2.25, 4.88, 27.53], [2.83, 11.05, 1.04], [2.25, 8.99, 27.53], [2.83, 15.17, 1.04], [2.25, 13.11, 27.53], [2.03, 2.98, 3.03], [4.59, 4.06, 4.06], [2.04, 0.98, 5.09], [4.58, 2.03, 6.12], [2.04, 3.07, 7.15], [4.58, 0.0, 8.19], [2.05, 1.05, 9.22], [4.59, 2.09, 10.3], [2.06, 3.14, 11.3], [4.57, -0.08, 12.33], [1.85, 1.08, 13.31], [3.13, 3.38, 15.2], [0.49, 2.18, 16.22], [3.05, 1.17, 17.28], [0.5, 0.08, 18.32], [3.04, 3.16, 19.36], [0.51, 2.1, 20.39], [3.05, 1.05, 21.42], [0.51, 4.12, 22.45], [3.04, 3.06, 23.48], [0.5, 2.02, 24.52], [3.06, 0.94, 25.54], [2.03, 7.1, 3.03], [4.58, 8.17, 4.05], [2.04, 5.09, 5.09], [4.58, 6.14, 6.12], [2.03, 7.19, 7.15], [4.58, 4.11, 8.19], [2.04, 5.16, 9.21], [4.58, 6.2, 10.22], [2.02, 7.26, 11.24], [4.56, 4.3, 12.43], [1.92, 5.35, 13.35], [3.18, 7.37, 15.26], [0.49, 6.3, 16.24], [3.06, 5.28, 17.31], [0.5, 4.2, 18.32], [3.04, 7.27, 19.36], [0.51, 6.22, 20.39], [3.05, 5.17, 21.42], [0.51, 8.23, 22.45], [3.04, 7.18, 23.48], [0.5, 6.13, 24.52], [3.06, 5.06, 25.54], [2.03, 11.22, 3.03], [4.59, 12.29, 4.05], [2.04, 9.21, 5.09], [4.58, 10.26, 6.12], [2.04, 11.3, 7.14], [4.58, 8.24, 8.17], [2.02, 9.29, 9.22], [4.59, 10.32, 10.23], [2.02, 11.41, 11.26], [4.57, 8.28, 12.29], [1.93, 9.35, 13.27], [3.18, 11.48, 15.25], [0.51, 10.42, 16.27], [3.06, 9.39, 17.3], [0.5, 8.33, 18.32], [3.05, 11.39, 19.37], [0.51, 10.34, 20.39], [3.05, 9.28, 21.42], [0.51, 12.35, 22.45], [3.05, 11.29, 23.48], [0.5, 10.25, 24.52], [3.06, 9.17, 25.54], [2.03, 15.34, 3.03], [4.59, 16.41, 4.06], [2.04, 13.33, 5.09], [4.58, 14.38, 6.12], [2.04, 15.42, 7.15], [4.58, 12.34, 8.18], [2.03, 13.39, 9.2], [4.58, 14.42, 10.22], [2.02, 15.49, 11.24], [4.62, 12.35, 12.34], [1.94, 13.51, 13.3], [3.18, 15.61, 15.25], [0.49, 14.5, 16.23], [3.06, 13.5, 17.3], [0.5, 12.43, 18.33], [3.05, 15.51, 19.36], [0.51, 14.45, 20.39], [3.05, 13.4, 21.42], [0.51, 16.47, 22.45], [3.04, 15.41, 23.48], [0.5, 14.37, 24.52], [3.06, 13.29, 25.54], [0.36, 3.98, 2.12], [2.88, 0.92, 3.01], [0.33, 1.99, 4.05], [2.88, 3.03, 5.09], [0.34, 4.08, 6.12], [2.89, 1.01, 7.15], [0.34, 2.06, 8.18], [2.89, 3.1, 9.23], [0.33, 0.03, 10.22], [2.9, 1.09, 11.32], [0.36, 2.14, 12.15], [2.29, 1.35, 15.28], [4.72, 0.2, 16.37], [2.19, 3.24, 17.25], [4.76, 2.15, 18.32], [2.2, 1.1, 19.35], [4.74, 0.05, 20.39], [2.2, 3.11, 21.42], [4.74, 2.06, 22.45], [2.2, 1.0, 23.48], [4.76, 4.07, 24.52], [2.2, 2.99, 25.57], [4.72, 1.93, 26.45], [0.36, 8.1, 2.12], [2.88, 5.04, 3.01], [0.33, 6.11, 4.05], [2.88, 7.15, 5.09], [0.34, 8.2, 6.12], [2.88, 5.13, 7.15], [0.34, 6.17, 8.17], [2.88, 7.23, 9.19], [0.34, 4.13, 10.25], [2.88, 5.23, 11.3], [0.35, 6.24, 12.15], [2.86, 7.44, 13.22], [2.23, 5.42, 15.36], [4.72, 4.27, 16.38], [2.2, 7.34, 17.29], [4.76, 6.26, 18.32], [2.2, 5.22, 19.36], [4.74, 4.16, 20.39], [2.2, 7.22, 21.42], [4.74, 6.17, 22.45], [2.2, 5.12, 23.48], [4.76, 8.18, 24.52], [2.2, 7.1, 25.57], [4.72, 6.05, 26.45], [0.36, 12.22, 2.12], [2.88, 9.15, 3.0], [0.33, 10.23, 4.05], [2.88, 11.26, 5.09], [0.34, 12.31, 6.12], [2.88, 9.25, 7.15], [0.34, 10.29, 8.19], [2.88, 11.34, 9.2], [0.32, 8.26, 10.25], [2.88, 9.34, 11.27], [2.81, 11.54, 13.24], [2.24, 9.56, 15.3], [4.72, 8.38, 16.39], [2.2, 11.44, 17.29], [4.76, 10.38, 18.32], [2.2, 9.33, 19.37], [4.75, 8.28, 20.39], [2.2, 11.34, 21.42], [4.75, 10.29, 22.45], [2.2, 9.23, 23.48], [4.76, 12.3, 24.52], [2.2, 11.22, 25.57], [4.72, 10.16, 26.45], [0.36, 16.33, 2.12], [2.88, 13.27, 3.0], [0.33, 14.34, 4.05], [2.88, 15.38, 5.09], [0.34, 16.43, 6.12], [2.88, 13.36, 7.14], [0.34, 14.41, 8.17], [2.88, 15.46, 9.2], [0.33, 12.4, 10.23], [2.89, 13.44, 11.28], [0.33, 14.49, 12.16], [2.8, 15.6, 13.23], [2.26, 13.65, 15.32], [4.73, 12.52, 16.4], [2.2, 15.58, 17.27], [4.76, 14.5, 18.32], [2.2, 13.45, 19.36], [4.74, 12.4, 20.39], [2.2, 15.46, 21.42], [4.74, 14.41, 22.45], [2.2, 13.35, 23.48], [4.76, 16.42, 24.52], [2.2, 15.34, 25.57], [4.72, 14.28, 26.45], [4.86, 2.66, 14.21]], "top_of_the_easiest_route_A": [[1.9, 0.88, 0.98], [4.6, 1.99, 1.97], [0.49, 4.05, 26.61], [3.19, 2.94, 27.6], [1.9, 5.0, 0.98], [4.6, 6.11, 1.97], [0.49, 8.16, 26.61], [3.19, 7.05, 27.6], [1.9, 9.11, 0.98], [4.6, 10.22, 1.97], [0.49, 12.28, 26.61], [3.19, 11.17, 27.6], [1.9, 13.23, 0.98], [4.6, 14.34, 1.97], [0.49, 16.4, 26.61], [3.19, 15.29, 27.6], [2.83, 2.82, 1.04], [2.25, 0.76, 27.53], [2.83, 6.94, 1.04], [2.25, 4.88, 27.53], [2.83, 11.05, 1.04], [2.25, 8.99, 27.53], [2.83, 15.17, 1.04], [2.25, 13.11, 27.53], [2.03, 3.0, 3.03], [4.59, 4.08, 4.06], [2.04, 1.01, 5.09], [4.58, 2.06, 6.12], [2.04, 3.11, 7.15], [4.58, 0.05, 8.18], [2.04, 1.11, 9.22], [4.61, 2.15, 10.24], [2.09, 3.23, 11.24], [4.58, 0.13, 12.34], [1.99, 1.43, 13.34], [3.23, 3.34, 15.12], [0.53, 2.04, 16.18], [3.05, 1.08, 17.28], [0.5, 0.02, 18.34], [3.04, 3.09, 19.36], [0.51, 2.05, 20.4], [3.05, 1.01, 21.42], [0.51, 4.08, 22.46], [3.04, 3.03, 23.48], [0.5, 2.0, 24.52], [3.06, 0.92, 25.54], [2.03, 7.11, 3.03], [4.59, 8.19, 4.06], [2.04, 5.12, 5.09], [4.58, 6.18, 6.12], [2.04, 7.23, 7.15], [4.58, 4.17, 8.17], [2.04, 5.22, 9.21], [4.58, 6.25, 10.25], [2.02, 7.33, 11.26], [4.58, 4.19, 12.4], [1.92, 5.34, 13.32], [3.13, 7.3, 15.29], [0.5, 6.2, 16.26], [3.06, 5.19, 17.32], [0.51, 4.12, 18.32], [3.04, 7.21, 19.38], [0.51, 6.16, 20.4], [3.05, 5.12, 21.42], [0.51, 8.2, 22.46], [3.04, 7.15, 23.48], [0.5, 6.11, 24.52], [3.06, 5.04, 25.54], [2.03, 11.23, 3.03], [4.59, 12.31, 4.06], [2.04, 9.24, 5.09], [4.58, 10.3, 6.12], [2.04, 11.35, 7.15], [4.58, 8.28, 8.18], [2.05, 9.34, 9.21], [4.58, 10.37, 10.25], [2.04, 11.47, 11.28], [4.56, 8.32, 12.3], [1.89, 9.42, 13.31], [3.11, 11.48, 15.3], [0.46, 10.32, 16.21], [3.06, 9.33, 17.31], [0.5, 8.25, 18.33], [3.04, 11.33, 19.37], [0.5, 10.28, 20.39], [3.05, 9.24, 21.43], [0.51, 12.31, 22.46], [3.04, 11.27, 23.48], [0.5, 10.23, 24.52], [3.06, 9.16, 25.54], [2.03, 15.35, 3.03], [4.59, 16.43, 4.06], [2.04, 13.36, 5.09], [4.58, 14.41, 6.12], [2.04, 15.47, 7.15], [4.58, 12.4, 8.19], [2.03, 13.46, 9.21], [4.57, 14.52, 10.23], [2.01, 15.59, 11.29], [4.56, 12.58, 12.34], [1.9, 13.59, 13.35], [3.21, 15.52, 15.25], [0.49, 14.43, 16.26], [3.06, 13.44, 17.32], [0.5, 12.37, 18.34], [3.05, 15.45, 19.37], [0.51, 14.4, 20.4], [3.05, 13.36, 21.43], [0.51, 16.43, 22.46], [3.04, 15.38, 23.48], [0.5, 14.35, 24.52], [3.06, 13.28, 25.54], [0.36, 3.99, 2.12], [2.88, 0.93, 3.01], [0.33, 2.01, 4.06], [2.88, 3.06, 5.09], [0.34, 4.12, 6.12], [2.88, 1.06, 7.15], [0.34, 2.11, 8.18], [2.9, 3.16, 9.18], [0.32, 0.08, 10.26], [2.92, 1.21, 11.32], [0.78, 2.98, 12.87], [4.73, 0.08, 16.41], [2.19, 3.13, 17.24], [4.75, 2.08, 18.32], [2.2, 1.04, 19.36], [4.74, -0.01, 20.4], [2.2, 3.06, 21.42], [4.74, 2.02, 22.46], [2.2, 0.97, 23.48], [4.76, 4.05, 24.52], [2.2, 2.98, 25.57], [4.72, 1.92, 26.45], [0.36, 8.11, 2.12], [2.88, 5.05, 3.01], [0.33, 6.13, 4.06], [2.88, 7.18, 5.09], [0.34, 8.23, 6.12], [2.88, 5.17, 7.15], [0.34, 6.23, 8.18], [2.88, 7.28, 9.21], [0.32, 4.22, 10.26], [2.89, 5.27, 11.31], [0.34, 6.36, 12.15], [2.79, 7.46, 13.27], [2.24, 5.36, 15.34], [4.73, 4.21, 16.41], [2.2, 7.27, 17.31], [4.75, 6.2, 18.35], [2.2, 5.15, 19.37], [4.74, 4.11, 20.4], [2.2, 7.18, 21.43], [4.74, 6.14, 22.46], [2.2, 5.09, 23.48], [4.76, 8.16, 24.52], [2.2, 7.09, 25.57], [4.72, 6.04, 26.45], [0.36, 12.22, 2.12], [2.88, 9.16, 3.01], [0.33, 10.24, 4.05], [2.88, 11.29, 5.09], [0.34, 12.35, 6.12], [2.89, 9.29, 7.15], [0.35, 10.34, 8.18], [2.89, 11.4, 9.21], [0.33, 8.34, 10.24], [2.9, 9.39, 11.3], [0.38, 10.47, 12.16], [2.85, 11.63, 13.27], [2.26, 9.48, 15.32], [4.71, 8.3, 16.44], [2.19, 11.39, 17.3], [4.75, 10.31, 18.33], [2.2, 9.27, 19.37], [4.74, 8.23, 20.4], [2.2, 11.3, 21.43], [4.74, 10.25, 22.46], [2.2, 9.2, 23.48], [4.76, 12.28, 24.52], [2.2, 11.21, 25.57], [4.72, 10.16, 26.45], [0.36, 16.34, 2.12], [2.88, 13.28, 3.01], [0.33, 14.36, 4.06], [2.88, 15.41, 5.09], [0.34, 16.47, 6.12], [2.89, 13.41, 7.15], [0.34, 14.46, 8.18], [2.87, 15.53, 9.22], [0.34, 12.44, 10.23], [2.84, 13.56, 11.26], [0.34, 14.58, 12.2], [2.81, 15.71, 13.28], [2.23, 13.57, 15.37], [4.72, 12.41, 16.37], [2.21, 15.51, 17.29], [4.76, 14.43, 18.34], [2.2, 13.39, 19.38], [4.75, 12.34, 20.39], [2.2, 15.41, 21.43], [4.74, 14.37, 22.46], [2.2, 13.32, 23.48], [4.76, 16.4, 24.52], [2.2, 15.32, 25.57], [4.72, 14.27, 26.45], [0.14, 0.9, 14.21]]}, "run_times": ["search for forms and paths on the learned potential PET-MAD (207 atoms): 8,839 s on 16 vCPUs (AMD EPYC).", "r²SCAN relaxations of forms, paths and saddles in the DFT code, 29 runs (207 atoms): 32 to 444 s each on one H100.", "force constants on the learned potential PET-MAD, from which DFT's optimiser starts, 26 runs (207 atoms): 56 to 279 s each on 8 vCPUs (AMD EPYC, Intel Xeon).", "search for forms and paths on the learned potential PET-MAD, 15 runs (127 to 207 atoms): 2 to 1,686 s each on 8 vCPUs (AMD EPYC, Intel Xeon).", "r²SCAN single point, with a search for lower electronic states, in the DFT code, 26 runs (127 to 432 atoms): 45 to 593 s each on one H100.", "PBEsol stresses of the perfect crystal, for its lattice, in the DFT code (2 atoms): 7 s on 16 vCPUs (AMD EPYC).", "PBEsol single point, with a search for lower electronic states, in the DFT code, 7 runs (127 to 207 atoms): 28 to 57 s each on one H100.", "RPBE stresses of the perfect crystal, for its lattice, in the DFT code (2 atoms): 10 s on 16 vCPUs (AMD EPYC).", "RPBE single point, with a search for lower electronic states, in the DFT code, 7 runs (127 to 207 atoms): 30 to 57 s each on one H100.", "PBEsol single point, with a search for lower electronic states, in the DFT code, 2 runs (128 to 208 atoms): 1,284 to 1,589 s each on 16 vCPUs (AMD EPYC, Intel Xeon).", "RPBE single point, with a search for lower electronic states, in the DFT code, 2 runs (128 to 208 atoms): 1,427 to 1,700 s each on 16 vCPUs (AMD EPYC, Intel Xeon).", "r²SCAN relaxations of forms, paths and saddles in the DFT code, 14 runs (127 atoms): 437 to 3,682 s each on 8 vCPUs (AMD EPYC 9755).", "r²SCAN relaxation (127 atoms): 514 s on 8 vCPUs (AMD EPYC 9755).", "r²SCAN relaxation (431 atoms): 48 s on one H100."]}